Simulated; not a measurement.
{"series": "Core levels after adsorption of SiMe3(NMe2) on bare Cu", "what_changes": "the face", "about": "These values are gathered from the members' own records, and the series may have further members that aren't given here. A pair of members is compared in the methods that have both. The methods disagree on it if two put it in opposite orders, each by more than any stated margin, and it's otherwise too close to tell if one is within that margin. Signs are counted likewise. A percentage is null where the mean size is within the margin. Agreement between methods doesn't show that they're right.", "quantities": [{"quantity": "Si 2p3/2 binding energy from the Fermi level, in eV", "methods_and_checks": ["Plane-wave PAW DFT in VASP 6.6.1, as the difference of total energies with and without a core hole, corrected on a surface for the hole's periodic images. Each functional takes the same structure, which r²SCAN+rVV10 in our DFT code relaxed, mostly from a learned potential's proposal. Each element's binding energies are tied to one measured line, so the functionals' agreement on their size shows little, and it's their changes between members that test them. The runs have a frozen core, and on our test molecules r²SCAN's 2p shifts of Al, Si, P and S were on average 6 to 7% larger than all-electron PySCF's, by up to 0.6 eV, and some metals' were off by as large a share or more. A small shift whose initial- and final-state parts nearly cancel can be off by a larger one. A member with unlike atoms of an element gives the sort that its note names. Unless the quantity names an element, that atom can be of another element from one member to the next, as the one that binds comes first. Outside metals each face has its own zero, its vacuum level, so a change of binding energy between faces includes that of their potentials, and spectra wouldn't show it as it stands. Members can differ in their site and coverage, and their own records have the known errors."], "members": [{"member": "bare Cu(111)", "note": "2p3/2 of Si in SiMe3(NMe2), bonded to N and 3 C; its own record has a doubt; its sort is unchecked against measurements. With a hole in every cell the work function is under 2 eV, so the species probably draws too many electrons.", "r²SCAN": 101.06, "RPBE": 101.06, "PBEsol": 100.93}, {"member": "bare Cu(100)", "note": "2p3/2 of Si in SiMe3(NMe2), bonded to N and 3 C; its own record has a doubt; its sort is unchecked against measurements. With a hole in every cell the work function is under 2 eV, so the species probably draws too many electrons.", "r²SCAN": 101.25, "RPBE": 101.22, "PBEsol": 101.1}], "agreement": {"margin": 0.1, "all methods": {"on_each_member's_sign": {"agree": 2, "disagree": 0}, "on_each_pair's_order": {"agree": 1, "disagree": 0}}, "RPBE against r²SCAN": {"on_each_member's_sign": {"agree": 2, "disagree": 0}, "on_each_pair's_order": {"agree": 1, "disagree": 0}, "mean_difference": -0.015, "mean_absolute_difference_as_percent_of_the_mean_size": 0.0, "mean_absolute_difference_in_changes_between_members_as_percent_of_their_mean_size": 15.8}, "PBEsol against r²SCAN": {"on_each_member's_sign": {"agree": 2, "disagree": 0}, "on_each_pair's_order": {"agree": 1, "disagree": 0}, "mean_difference": -0.14, "mean_absolute_difference_as_percent_of_the_mean_size": 0.1, "mean_absolute_difference_in_changes_between_members_as_percent_of_their_mean_size": 10.5}}}, {"quantity": "shift from free SiMe3(NMe2)'s Si bonded to N and 3 C, in eV", "methods_and_checks": ["Plane-wave PAW DFT in VASP 6.6.1, as the difference of total energies with and without a core hole, corrected on a surface for the hole's periodic images. Each functional takes the same structure, which r²SCAN+rVV10 in our DFT code relaxed, mostly from a learned potential's proposal. Each element's binding energies are tied to one measured line, so the functionals' agreement on their size shows little, and it's their changes between members that test them. The runs have a frozen core, and on our test molecules r²SCAN's 2p shifts of Al, Si, P and S were on average 6 to 7% larger than all-electron PySCF's, by up to 0.6 eV, and some metals' were off by as large a share or more. A small shift whose initial- and final-state parts nearly cancel can be off by a larger one. A member with unlike atoms of an element gives the sort that its note names. Unless the quantity names an element, that atom can be of another element from one member to the next, as the one that binds comes first. Outside metals each face has its own zero, its vacuum level, so a change of binding energy between faces includes that of their potentials, and spectra wouldn't show it as it stands. Members can differ in their site and coverage, and their own records have the known errors."], "members": [{"member": "bare Cu(111)", "note": "2p3/2 of Si in SiMe3(NMe2), bonded to N and 3 C; counted from free SiMe3(NMe2)'s Si bonded to N and 3 C; its own record has a doubt; its sort is unchecked against measurements. With a hole in every cell the work function is under 2 eV, so the species probably draws too many electrons.", "r²SCAN": 0.06, "RPBE": -0.12, "PBEsol": 0.0}, {"member": "bare Cu(100)", "note": "2p3/2 of Si in SiMe3(NMe2), bonded to N and 3 C; counted from free SiMe3(NMe2)'s Si bonded to N and 3 C; its own record has a doubt; its sort is unchecked against measurements. With a hole in every cell the work function is under 2 eV, so the species probably draws too many electrons.", "r²SCAN": -0.02, "RPBE": -0.19, "PBEsol": -0.08}], "agreement": {"margin": 0.1, "all methods": {"on_each_member's_sign": {"agree": 0, "disagree": 0, "too_close_to_tell": 2}, "on_each_pair's_order": {"agree": 0, "disagree": 0, "too_close_to_tell": 1}}, "RPBE against r²SCAN": {"on_each_member's_sign": {"agree": 0, "disagree": 0, "too_close_to_tell": 2}, "on_each_pair's_order": {"agree": 0, "disagree": 0, "too_close_to_tell": 1}, "mean_difference": -0.175, "mean_absolute_difference_as_percent_of_the_mean_size": null, "mean_absolute_difference_in_changes_between_members_as_percent_of_their_mean_size": null}, "PBEsol against r²SCAN": {"on_each_member's_sign": {"agree": 0, "disagree": 0, "too_close_to_tell": 2}, "on_each_pair's_order": {"agree": 0, "disagree": 0, "too_close_to_tell": 1}, "mean_difference": -0.06, "mean_absolute_difference_as_percent_of_the_mean_size": null, "mean_absolute_difference_in_changes_between_members_as_percent_of_their_mean_size": null}}}, {"quantity": "N 1s binding energy from the Fermi level, in eV", "methods_and_checks": ["Plane-wave PAW DFT in VASP 6.6.1, as the difference of total energies with and without a core hole, corrected on a surface for the hole's periodic images. Each functional takes the same structure, which r²SCAN+rVV10 in our DFT code relaxed, mostly from a learned potential's proposal. Each element's binding energies are tied to one measured line, so the functionals' agreement on their size shows little, and it's their changes between members that test them. The runs have a frozen core, and on our test molecules r²SCAN's 2p shifts of Al, Si, P and S were on average 6 to 7% larger than all-electron PySCF's, by up to 0.6 eV, and some metals' were off by as large a share or more. A small shift whose initial- and final-state parts nearly cancel can be off by a larger one. A member with unlike atoms of an element gives the sort that its note names. Unless the quantity names an element, that atom can be of another element from one member to the next, as the one that binds comes first. Outside metals each face has its own zero, its vacuum level, so a change of binding energy between faces includes that of their potentials, and spectra wouldn't show it as it stands. Members can differ in their site and coverage, and their own records have the known errors."], "members": [{"member": "bare Cu(111)", "note": "1s of N in SiMe3(NMe2), bonded to 2 C and Si, and to Cu of the surface; its own record has a doubt; its sort is unchecked against measurements. With a hole in every cell the work function is under 2 eV, so the species probably draws too many electrons.", "r²SCAN": 399.0, "RPBE": 399.03, "PBEsol": 399.06}, {"member": "bare Cu(100)", "note": "1s of N in SiMe3(NMe2), bonded to 2 C and Si, and to Cu of the surface; its own record has a doubt; its sort is unchecked against measurements. With a hole in every cell the work function is under 2 eV, so the species probably draws too many electrons.", "r²SCAN": 399.27, "RPBE": 399.28, "PBEsol": 399.31}], "agreement": {"margin": 0.1, "all methods": {"on_each_member's_sign": {"agree": 2, "disagree": 0}, "on_each_pair's_order": {"agree": 1, "disagree": 0}}, "RPBE against r²SCAN": {"on_each_member's_sign": {"agree": 2, "disagree": 0}, "on_each_pair's_order": {"agree": 1, "disagree": 0}, "mean_difference": 0.02, "mean_absolute_difference_as_percent_of_the_mean_size": 0.0, "mean_absolute_difference_in_changes_between_members_as_percent_of_their_mean_size": 7.4}, "PBEsol against r²SCAN": {"on_each_member's_sign": {"agree": 2, "disagree": 0}, "on_each_pair's_order": {"agree": 1, "disagree": 0}, "mean_difference": 0.05, "mean_absolute_difference_as_percent_of_the_mean_size": 0.0, "mean_absolute_difference_in_changes_between_members_as_percent_of_their_mean_size": 7.4}}}, {"quantity": "shift from free SiMe3(NMe2)'s N bonded to 2 C and Si, in eV", "methods_and_checks": ["Plane-wave PAW DFT in VASP 6.6.1, as the difference of total energies with and without a core hole, corrected on a surface for the hole's periodic images. Each functional takes the same structure, which r²SCAN+rVV10 in our DFT code relaxed, mostly from a learned potential's proposal. Each element's binding energies are tied to one measured line, so the functionals' agreement on their size shows little, and it's their changes between members that test them. The runs have a frozen core, and on our test molecules r²SCAN's 2p shifts of Al, Si, P and S were on average 6 to 7% larger than all-electron PySCF's, by up to 0.6 eV, and some metals' were off by as large a share or more. A small shift whose initial- and final-state parts nearly cancel can be off by a larger one. A member with unlike atoms of an element gives the sort that its note names. Unless the quantity names an element, that atom can be of another element from one member to the next, as the one that binds comes first. Outside metals each face has its own zero, its vacuum level, so a change of binding energy between faces includes that of their potentials, and spectra wouldn't show it as it stands. Members can differ in their site and coverage, and their own records have the known errors."], "members": [{"member": "bare Cu(111)", "note": "1s of N in SiMe3(NMe2), bonded to 2 C and Si, and to Cu of the surface; counted from free SiMe3(NMe2)'s N bonded to 2 C and Si; its own record has a doubt; its sort is unchecked against measurements. With a hole in every cell the work function is under 2 eV, so the species probably draws too many electrons.", "r²SCAN": 0.12, "RPBE": -0.05, "PBEsol": 0.1}, {"member": "bare Cu(100)", "note": "1s of N in SiMe3(NMe2), bonded to 2 C and Si, and to Cu of the surface; counted from free SiMe3(NMe2)'s N bonded to 2 C and Si; its own record has a doubt; its sort is unchecked against measurements. With a hole in every cell the work function is under 2 eV, so the species probably draws too many electrons.", "r²SCAN": 0.12, "RPBE": -0.04, "PBEsol": 0.1}], "agreement": {"margin": 0.1, "all methods": {"on_each_member's_sign": {"agree": 0, "disagree": 0, "too_close_to_tell": 2}, "on_each_pair's_order": {"agree": 0, "disagree": 0, "too_close_to_tell": 1}}, "RPBE against r²SCAN": {"on_each_member's_sign": {"agree": 0, "disagree": 0, "too_close_to_tell": 2}, "on_each_pair's_order": {"agree": 0, "disagree": 0, "too_close_to_tell": 1}, "mean_difference": -0.165, "mean_absolute_difference_as_percent_of_the_mean_size": 137.5, "mean_absolute_difference_in_changes_between_members_as_percent_of_their_mean_size": null}, "PBEsol against r²SCAN": {"on_each_member's_sign": {"agree": 0, "disagree": 0, "too_close_to_tell": 2}, "on_each_pair's_order": {"agree": 0, "disagree": 0, "too_close_to_tell": 1}, "mean_difference": -0.02, "mean_absolute_difference_as_percent_of_the_mean_size": 16.7, "mean_absolute_difference_in_changes_between_members_as_percent_of_their_mean_size": null}}}, {"quantity": "C 1s binding energy from the Fermi level, in eV", "methods_and_checks": ["Plane-wave PAW DFT in VASP 6.6.1, as the difference of total energies with and without a core hole, corrected on a surface for the hole's periodic images. Each functional takes the same structure, which r²SCAN+rVV10 in our DFT code relaxed, mostly from a learned potential's proposal. Each element's binding energies are tied to one measured line, so the functionals' agreement on their size shows little, and it's their changes between members that test them. The runs have a frozen core, and on our test molecules r²SCAN's 2p shifts of Al, Si, P and S were on average 6 to 7% larger than all-electron PySCF's, by up to 0.6 eV, and some metals' were off by as large a share or more. A small shift whose initial- and final-state parts nearly cancel can be off by a larger one. A member with unlike atoms of an element gives the sort that its note names. Unless the quantity names an element, that atom can be of another element from one member to the next, as the one that binds comes first. Outside metals each face has its own zero, its vacuum level, so a change of binding energy between faces includes that of their potentials, and spectra wouldn't show it as it stands. Members can differ in their site and coverage, and their own records have the known errors."], "members": [{"member": "bare Cu(111)", "note": "1s of C in SiMe3(NMe2), bonded to 3 H and N; its sort is unchecked against measurements", "r²SCAN": 285.58, "RPBE": 285.56, "PBEsol": 285.45}, {"member": "bare Cu(100)", "note": "1s of C in SiMe3(NMe2), bonded to 3 H and N; its sort is unchecked against measurements", "r²SCAN": 285.75, "RPBE": 285.71, "PBEsol": 285.6}], "agreement": {"margin": 0.1, "all methods": {"on_each_member's_sign": {"agree": 2, "disagree": 0}, "on_each_pair's_order": {"agree": 1, "disagree": 0}}, "RPBE against r²SCAN": {"on_each_member's_sign": {"agree": 2, "disagree": 0}, "on_each_pair's_order": {"agree": 1, "disagree": 0}, "mean_difference": -0.03, "mean_absolute_difference_as_percent_of_the_mean_size": 0.0, "mean_absolute_difference_in_changes_between_members_as_percent_of_their_mean_size": 11.8}, "PBEsol against r²SCAN": {"on_each_member's_sign": {"agree": 2, "disagree": 0}, "on_each_pair's_order": {"agree": 1, "disagree": 0}, "mean_difference": -0.14, "mean_absolute_difference_as_percent_of_the_mean_size": 0.0, "mean_absolute_difference_in_changes_between_members_as_percent_of_their_mean_size": 11.8}}}, {"quantity": "shift from free SiMe3(NMe2)'s C bonded to 3 H and N, in eV", "methods_and_checks": ["Plane-wave PAW DFT in VASP 6.6.1, as the difference of total energies with and without a core hole, corrected on a surface for the hole's periodic images. Each functional takes the same structure, which r²SCAN+rVV10 in our DFT code relaxed, mostly from a learned potential's proposal. Each element's binding energies are tied to one measured line, so the functionals' agreement on their size shows little, and it's their changes between members that test them. The runs have a frozen core, and on our test molecules r²SCAN's 2p shifts of Al, Si, P and S were on average 6 to 7% larger than all-electron PySCF's, by up to 0.6 eV, and some metals' were off by as large a share or more. A small shift whose initial- and final-state parts nearly cancel can be off by a larger one. A member with unlike atoms of an element gives the sort that its note names. Unless the quantity names an element, that atom can be of another element from one member to the next, as the one that binds comes first. Outside metals each face has its own zero, its vacuum level, so a change of binding energy between faces includes that of their potentials, and spectra wouldn't show it as it stands. Members can differ in their site and coverage, and their own records have the known errors."], "members": [{"member": "bare Cu(111)", "note": "1s of C in SiMe3(NMe2), bonded to 3 H and N; counted from free SiMe3(NMe2)'s C bonded to 3 H and N; its sort is unchecked against measurements", "r²SCAN": -0.73, "RPBE": -0.92, "PBEsol": -0.78}, {"member": "bare Cu(100)", "note": "1s of C in SiMe3(NMe2), bonded to 3 H and N; counted from free SiMe3(NMe2)'s C bonded to 3 H and N; its sort is unchecked against measurements", "r²SCAN": -0.82, "RPBE": -1.0, "PBEsol": -0.86}], "agreement": {"margin": 0.1, "all methods": {"on_each_member's_sign": {"agree": 2, "disagree": 0}, "on_each_pair's_order": {"agree": 0, "disagree": 0, "too_close_to_tell": 1}}, "RPBE against r²SCAN": {"on_each_member's_sign": {"agree": 2, "disagree": 0}, "on_each_pair's_order": {"agree": 0, "disagree": 0, "too_close_to_tell": 1}, "mean_difference": -0.185, "mean_absolute_difference_as_percent_of_the_mean_size": 23.9, "mean_absolute_difference_in_changes_between_members_as_percent_of_their_mean_size": null}, "PBEsol against r²SCAN": {"on_each_member's_sign": {"agree": 2, "disagree": 0}, "on_each_pair's_order": {"agree": 0, "disagree": 0, "too_close_to_tell": 1}, "mean_difference": -0.045, "mean_absolute_difference_as_percent_of_the_mean_size": 5.8, "mean_absolute_difference_in_changes_between_members_as_percent_of_their_mean_size": null}}}, {"quantity": "shift from free SiMe3(NMe2)'s C bonded to 3 H and Si, in eV", "methods_and_checks": ["Plane-wave PAW DFT in VASP 6.6.1, as the difference of total energies with and without a core hole, corrected on a surface for the hole's periodic images. Each functional takes the same structure, which r²SCAN+rVV10 in our DFT code relaxed, mostly from a learned potential's proposal. Each element's binding energies are tied to one measured line, so the functionals' agreement on their size shows little, and it's their changes between members that test them. The runs have a frozen core, and on our test molecules r²SCAN's 2p shifts of Al, Si, P and S were on average 6 to 7% larger than all-electron PySCF's, by up to 0.6 eV, and some metals' were off by as large a share or more. A small shift whose initial- and final-state parts nearly cancel can be off by a larger one. A member with unlike atoms of an element gives the sort that its note names. Unless the quantity names an element, that atom can be of another element from one member to the next, as the one that binds comes first. Outside metals each face has its own zero, its vacuum level, so a change of binding energy between faces includes that of their potentials, and spectra wouldn't show it as it stands. Members can differ in their site and coverage, and their own records have the known errors."], "members": [{"member": "bare Cu(111)", "note": "1s of C in SiMe3(NMe2), bonded to 3 H and Si; counted from free SiMe3(NMe2)'s C bonded to 3 H and Si; its own record has a doubt; its sort is unchecked against measurements. With a hole in every cell the work function is under 2 eV, so the species probably draws too many electrons.", "r²SCAN": -0.68, "RPBE": -0.86, "PBEsol": -0.73}, {"member": "bare Cu(100)", "note": "1s of C in SiMe3(NMe2), bonded to 3 H and Si; counted from free SiMe3(NMe2)'s C bonded to 3 H and Si; its own record has a doubt; its sort is unchecked against measurements. With a hole in every cell the work function is under 2 eV, so the species probably draws too many electrons.", "r²SCAN": -0.65, "RPBE": -0.81, "PBEsol": -0.7}], "agreement": {"margin": 0.1, "all methods": {"on_each_member's_sign": {"agree": 2, "disagree": 0}, "on_each_pair's_order": {"agree": 0, "disagree": 0, "too_close_to_tell": 1}}, "RPBE against r²SCAN": {"on_each_member's_sign": {"agree": 2, "disagree": 0}, "on_each_pair's_order": {"agree": 0, "disagree": 0, "too_close_to_tell": 1}, "mean_difference": -0.17, "mean_absolute_difference_as_percent_of_the_mean_size": 25.6, "mean_absolute_difference_in_changes_between_members_as_percent_of_their_mean_size": null}, "PBEsol against r²SCAN": {"on_each_member's_sign": {"agree": 2, "disagree": 0}, "on_each_pair's_order": {"agree": 0, "disagree": 0, "too_close_to_tell": 1}, "mean_difference": -0.05, "mean_absolute_difference_as_percent_of_the_mean_size": 7.5, "mean_absolute_difference_in_changes_between_members_as_percent_of_their_mean_size": null}}}, {"quantity": "shift from the substrate's own line, of a surface atom that the species has changed, in eV", "methods_and_checks": ["Plane-wave PAW DFT in VASP 6.6.1, as the difference of total energies with and without a core hole, corrected on a surface for the hole's periodic images. Each functional takes the same structure, which r²SCAN+rVV10 in our DFT code relaxed, mostly from a learned potential's proposal. Each element's binding energies are tied to one measured line, so the functionals' agreement on their size shows little, and it's their changes between members that test them. The runs have a frozen core, and on our test molecules r²SCAN's 2p shifts of Al, Si, P and S were on average 6 to 7% larger than all-electron PySCF's, by up to 0.6 eV, and some metals' were off by as large a share or more. A small shift whose initial- and final-state parts nearly cancel can be off by a larger one. A member with unlike atoms of an element gives the sort that its note names. Unless the quantity names an element, that atom can be of another element from one member to the next, as the one that binds comes first. Outside metals each face has its own zero, its vacuum level, so a change of binding energy between faces includes that of their potentials, and spectra wouldn't show it as it stands. Members can differ in their site and coverage, and their own records have the known errors."], "members": [{"member": "bare Cu(111)", "note": "2p3/2 of surface Cu bonded to 9 Cu, and to N of the species; its sort is unchecked against measurements", "r²SCAN": -0.42, "RPBE": -0.43, "PBEsol": -0.44}, {"member": "bare Cu(100)", "note": "2p3/2 of surface Cu bonded to 8 Cu, and to N of the species; its sort is unchecked against measurements", "r²SCAN": -0.48, "RPBE": -0.49, "PBEsol": -0.5}], "agreement": {"margin": 0.1, "all methods": {"on_each_member's_sign": {"agree": 2, "disagree": 0}, "on_each_pair's_order": {"agree": 0, "disagree": 0, "too_close_to_tell": 1}}, "RPBE against r²SCAN": {"on_each_member's_sign": {"agree": 2, "disagree": 0}, "on_each_pair's_order": {"agree": 0, "disagree": 0, "too_close_to_tell": 1}, "mean_difference": -0.01, "mean_absolute_difference_as_percent_of_the_mean_size": 2.2, "mean_absolute_difference_in_changes_between_members_as_percent_of_their_mean_size": null}, "PBEsol against r²SCAN": {"on_each_member's_sign": {"agree": 2, "disagree": 0}, "on_each_pair's_order": {"agree": 0, "disagree": 0, "too_close_to_tell": 1}, "mean_difference": -0.02, "mean_absolute_difference_as_percent_of_the_mean_size": 4.4, "mean_absolute_difference_in_changes_between_members_as_percent_of_their_mean_size": null}}}]}